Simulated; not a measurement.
{"formula": "PbCd2HfO6", "space_group": "R3", "property": "relaxed structure and formation energy", "method": {"name": "r²SCAN", "program": "dft", "known_error": "On oxides and halides in our tests, it missed measured formation enthalpies by 0.07 eV per atom and volumes by 1% on average. Its competing phases and elements may have used any of our builds. Put on one zero, their energies agreed within 0.13 meV per atom in nine of ten, but about one magnetic run in fifty ended in another state."}, "notes": ["A learned potential took the relaxation's first steps, and DFT finished it. No distortion of lower symmetry was looked for, except any that an order of spins or orbitals brings, so the crystal may be unstable against one.", "The values with spin–orbit coupling rest on a further run, with no atom moved. All the others leave it out. In our tests on four compounds of Pb, formation energies lay 0.12 eV per atom below measured enthalpies on average without the coupling, and 0.03 below with it.", "The hull is built from a list of measured and predicted phases of these elements, in the same method. Most of those were relaxed by a learned potential and then loosely by DFT, which in a few left the potential's cell as it was.", "In our tests the cohesive energies of 22 transition metals missed by 0.4 eV per atom on average, and a compound carries its elements' errors in proportion.", "Without spin–orbit coupling, which lowers free atoms of Tl, Pb, Bi and Po, the cohesive energy is too high.", "A label such as Cd1 counts that element's sites, in the structure's order.", "The formation energy is relative to fcc Pb, hcp Cd, hcp Hf and O₂ molecules.", "Our list of phases has no other structure of this formula, so none was compared.", "The gap of an oxide of Zn, Cd, In or tetravalent Sn in r²SCAN is often half the real one."], "values": {"formation_energy_eV_per_atom": -1.925, "energy_above_hull_meV_per_atom": 39, "cohesive_energy_eV_per_atom": 4.76, "band_gap_eV": 1.81, "gap_is_direct": true, "least_direct_gap_eV": 1.81, "density_g_per_cm3": 8.87, "volume_Å3_per_atom": 13.23, "magnetic_order": "none", "formation_energy_with_spin_orbit_eV_per_atom": -1.897, "band_gap_with_spin_orbit_eV": 1.81, "least_direct_gap_with_spin_orbit_eV": 1.81, "dimensions_of_bonding": 3, "is_polar": true, "nearest_neighbours_Å": {"Hf–O": 2.05, "Pb–O": 2.14, "Cd–O": 2.21}, "neighbours": {"Pb": "6 O (3 at 2.14 and 3 at 2.22 Å) [PbO₆ octahedron, angles 84 to 98°]", "Cd1": "6 O (3 at 2.21 and 3 at 2.52 Å)", "Cd2": "6 O (3 at 2.23 and 3 at 2.48 Å) [CdO₆ octahedron, uneven bonds, angles 70 to 113°]", "Hf": "6 O (3 at 2.05 and 3 at 2.14 Å) [HfO₆ octahedron, angles 83 to 98°]", "O1": "1 Hf at 2.05 Å, 1 Pb at 2.22 Å and 2 Cd at 2.23 and 2.52 Å", "O2": "1 Hf at 2.14 Å, 1 Pb at 2.14 Å and 2 Cd at 2.21 and 2.48 Å"}, "shortest_distances_of_other_pairs_Å": {"Cd–Hf": 3.24, "Pb–Cd": 3.27}, "lowest_mixture_of_other_formulas": [{"formula": "PbCd2O4", "space_group": "Pbam", "share_of_atoms": 0.7, "formation_energy_eV_per_atom": -1.175, "structure_is_from": "the Materials Project"}, {"formula": "HfO2", "space_group": "P2_1/c", "share_of_atoms": 0.3, "formation_energy_eV_per_atom": -3.802, "structure_is_from": "the Materials Project"}], "energy_above_that_mixture_meV_per_atom": 39}, "structure": {"cell": {"a": 5.615, "c": 14.531}, "sites": [["Pb", "3a", 0, 0, 0], ["Cd", "3a", 0, 0, 0.2247], ["Cd", "3a", 0, 0, 0.7229], ["Hf", "3a", 0, 0, 0.4998], ["O", "9b", 0.0084, 0.6211, 0.7641], ["O", "9b", 0.0262, 0.395, 0.2616]], "relaxed_in": "r²SCAN", "before_relaxation": {"source": "a calculated one from the Alexandria database", "space_group": "R3", "cell": {"a": 5.677, "c": 14.729}, "sites": [["Pb", "3a", 0, 0, 0], ["Cd", "3a", 0, 0, 0.2248], ["Cd", "3a", 0, 0, 0.7227], ["Hf", "3a", 0, 0, 0.5], ["O", "9b", 0.0052, 0.6185, 0.7638], ["O", "9b", 0.0269, 0.3966, 0.2604]]}}, "notes_on_the_results": {"notes": ["Through its 6 O, Pb shares a face with 1 Cd, edges with 3 Cd, and corners with 3 Cd and 6 Hf. Through its 6 O, Cd1 shares a face with 1 Pb, edges with 3 Hf, and corners with 3 Pb and 6 Cd (Cd–O–Cd 117 to 118°). Through its 6 O, Cd2 shares a face with 1 Hf, edges with 3 Pb, and corners with 6 Cd (Cd–O–Cd 117 to 118°) and 3 Hf. Through its 6 O, Hf shares a face with 1 Cd, edges with 3 Cd, and corners with 6 Pb and 3 Cd.", "No moments survive from a start with parallel spins.", "The band gap is direct, at Γ."]}, "run_times": {"relaxation_and_ground_state": ["The learned potential PET-MAD, first guess at the structure, which DFT may not use (10 atoms): 16 s on 4 vCPUs (AMD EPYC).", "r²SCAN single point, 3 runs (10 atoms): from 11 s (4×4×4 k-mesh, spin-polarised) to 34 s (7×7×7 k-mesh) on 4 vCPUs (Intel Xeon), summing to 60 s.", "r²SCAN relaxation (10 atoms, 4×4×4 k-mesh, 5 steps): 13 s on 4 vCPUs (Intel Xeon).", "r²SCAN single point with band energies, 2 runs (10 atoms, 4×4×4 k-mesh): 14 s (bands at 7 k-points) and 38 s (bands at 88 k-points) on 4 vCPUs (Intel Xeon).", "r²SCAN+SOC single point with band energies (10 atoms, 4×4×4 k-mesh, bands at 9 k-points): 19 s on 4 vCPUs (Intel Xeon).", "Together these used 11 vCPU-minutes."]}}